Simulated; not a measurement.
{"formula": "Ra3MnNb2O9", "space_group": "P-3m1", "property": "magnetic ordering temperature, exchange couplings and magnons", "method": {"name": "r²SCAN+U (U = 1.7 eV on Mn) fit to collinear orders' energies, with a classical Monte Carlo", "program": "The DFT code and UppASD 6.0.2", "known_error": "On oxides and fluorides with a U it was mostly too low, and came within a quarter of the measured ordering temperature for 7 of 9 in our first test but only 1 of 11 in a second, where it gave 0.1 to 2 times the measured one, and it was far too high for a ferromagnetic iodide."}, "notes": ["These values belong to the calculated collinear order, which may well not be the real one, and another order would have others.", "The couplings are from the energies of collinear orders, with the relaxed crystal held. 6 runs were made, in cells of up to 30 atoms. The k-meshes have 24 to 36 points.", "They are fitted to E = −Σ J e·e over pairs of unit vectors, so a positive J favours parallel spins. There are 3 couplings, out to 9.4 Å, which take in those of longer bonds. They have as many terms as there are energies, so nothing tests the fit.", "The model leaves out anisotropy, which can hold a collinear order against a small gain.", "The Curie–Weiss temperature is much rougher than an ordering temperature, and can have the wrong sign where couplings compete.", "A coupling's neighbours are the number of such pairs that an atom of its first site has, on average.", "With the same couplings, quantum spins S would have mean-field and Curie–Weiss temperatures (S + 1)/S times as large as these classical ones.", "With a U the couplings and magnons may still be too strong. Classical spins order too low, which can hide that in the temperature.", "The values leave out spin–orbit coupling.", "The remaining notes are on the crystal's structure and ground state.", "Nearly all the compounds of Ra from which the hull is built are copies of like elements' compounds, so a missing competing phase is likelier than usual.", "In our tests on oxides of divalent Mn or Ni, the gap in r²SCAN with a U was mostly too narrow, by up to 1.8 eV.", "r²SCAN+U can choose the wrong magnetic order, or give one to a crystal that really has none."], "caution": "Some of these results are doubtful; see the notes after them.", "values": {"neel_temperature_K": null, "mean_field_temperature_K": null, "curie_weiss_temperature_K": -19, "model_keeps_the_order": false, "magnon_bandwidth_meV": null, "mean_spins_with_what_they_induce_μB": {"Mn": 5.0}, "chief_couplings": [{"pair": "Mn–Mn", "distance_Å": 5.91, "neighbours": 6, "spins": "67% opposed", "J_meV": -0.73}, {"pair": "Mn–Mn", "distance_Å": 7.26, "neighbours": 2, "spins": "parallel", "J_meV": -0.06}, {"pair": "Mn–Mn", "distance_Å": 9.36, "neighbours": 12, "spins": "67% opposed", "J_meV": -0.04}]}, "structure": {"cell": {"a": 5.907, "c": 7.257}, "sites": [["Ra", "1a", 0, 0, 0], ["Ra", "2d", "1/3", "2/3", 0.3338], ["Mn", "1b", 0, 0, 0.5], ["Nb", "2d", "1/3", "2/3", 0.8259], ["O", "3e", 0.5, 0, 0], ["O", "6i", 0.1755, 0.8245, 0.6806]], "relaxed_in": "r²SCAN+U (U = 1.7 eV on Mn)", "starting_structure": "a guess, made by putting other elements into another crystal's structure, with its cell estimated from like compounds, by learned potentials and a fit to DFT's volumes"}, "ground_state": {"method": "r²SCAN+U", "program": "dft", "energy_above_hull_meV_per_atom": 0, "magnetic_order": "antiferromagnetic"}, "notes_on_the_results": {"notes": ["All of one atom's couplings add up to: Mn +1.50 meV. In such a sum each counts as positive where it favours this order. In the model, parallel spins lie 3.2 meV per spin above this order, with the structure held.", "Cooled in UppASD, the model ends in a spiral or canted state, 0.40 meV per spin below this order. That gain is 35.0% of the cooled state's energy. In that state the Mn–Mn pairs at 5.91 Å that are parallel in this order have a mean cosine of −0.50, and the Mn–Mn pairs at 5.91 Å that are opposed in this order have a mean cosine of −0.50.", "In a classical Monte Carlo (UppASD) the cooled state orders at 3.9 K, against 8.9 K in mean field. Since that state isn't the collinear order that was calculated, neither of its temperatures is given as a value."]}, "run_times": {"this_property": ["r²SCAN+U single point, 4 runs (30 atoms, 24 k-points, spin-polarised): 19 to 50 s each on 16 vCPUs, summing to 2.0 min.", "r²SCAN+U single point, 2 runs (30 atoms, 36 k-points, spin-polarised): 90 to 99 s each on 4 vCPUs (Intel Xeon).", "UppASD, classical Heisenberg Monte Carlo temperature scan with the model's ground state (2 spins and 20 couplings per cell, supercells of some thousands of spins): 32 s on 16 vCPUs (AMD EPYC).", "Together these used 53 vCPU-minutes."]}}